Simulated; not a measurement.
{"formula": "Rb2BaAcF8", "space_group": "I-4m2", "property": "magnetic ordering temperature, exchange couplings and magnons", "method": {"name": "r²SCAN linear response, with a classical Monte Carlo", "program": "The DFT code and UppASD 6.0.2"}, "notes": ["These values belong to the calculated collinear order, which may well not be the real one, and another order would have others.", "The spins are turned slightly, with all the electrons free to relax, and the energy is mapped on E = −Σ J e·e over pairs of unit vectors, so a positive J favours parallel spins.", "The Curie–Weiss temperature is much rougher than an ordering temperature, and can have the wrong sign where couplings compete.", "A coupling's neighbours are the number of such pairs that an atom of its first site has, on average.", "The values leave out spin–orbit coupling.", "The remaining notes are on the crystal's structure and ground state.", "r²SCAN can give a metal moments that are too large, or that the real one lacks, and can choose the wrong order."], "caution": "Some of these results are doubtful; see the notes after them.", "structure": {"cell": {"a": 6.304, "c": 12.417}, "sites": [["Rb", "2a", 0, 0, 0], ["Rb", "2c", 0, 0.5, 0.25], ["Ba", "2b", 0, 0, 0.5], ["Ac", "2d", 0, 0.5, 0.75], ["F", "16j", 0.2147, 0.2606, 0.6301]], "relaxed_in": "r²SCAN", "starting_structure": "a calculated one from the Alexandria database"}, "values": {"curie_temperature_K": 32, "mean_field_temperature_K": 85, "curie_weiss_temperature_K": 85, "model_keeps_the_order": true, "magnon_bandwidth_meV": 835, "spin_wave_stiffness_meV_Å2": 325, "exchange_stiffness_pJ_per_m": 0.53, "mean_spins_with_what_they_induce_μB": {"F": 0.13}, "chief_couplings": [{"pair": "F–F", "distance_Å": 2.71, "neighbours": 1, "J_meV": 16.3}, {"pair": "F–F", "distance_Å": 2.99, "neighbours": 1, "J_meV": 2.6}, {"pair": "F–F", "distance_Å": 3.02, "neighbours": 1, "J_meV": 1.6}, {"pair": "F–F", "distance_Å": 3.26, "neighbours": 1, "J_meV": 0.9}, {"pair": "F–F", "distance_Å": 3.29, "neighbours": 1, "J_meV": 0.32}, {"pair": "F–F", "distance_Å": 3.6, "neighbours": 1, "J_meV": 1.2}, {"pair": "F–F", "distance_Å": 4.13, "neighbours": 2, "J_meV": -1.1}, {"pair": "F–F", "distance_Å": 4.42, "neighbours": 2, "J_meV": -0.6}, {"pair": "F–F", "distance_Å": 5.33, "neighbours": 1, "J_meV": 1.2}]}, "ground_state": {"method": "r²SCAN", "program": "dft", "energy_above_hull_meV_per_atom": 81, "magnetic_order": "ferromagnetic", "kind_of_order_is_decided_in_this_method": false}, "notes_on_the_results": {"notes": ["No d or f shell in it has a moment of over 0.25 μB, so the model takes the atoms with the largest moments for its spins. Such moments needn't act as rigid spins, so its temperatures may be far off.", "An oxide or a halide without a gap is often a false metal, whose couplings can be far from the real crystal's.", "In this calculation it is a metal.", "All of one atom's couplings add up to: F +22.1 meV. The model fades them out between 12 and 24 Å, and each sum is of the faded ones, though the chief couplings are given whole.", "In the model this order is stable against every small turn, so no spiral, canting or other order lies lower.", "Moments this small change their size as they turn, which the model leaves out, so the temperatures may be wrong by a factor of two or more.", "The magnons are from linear spin-wave theory without anisotropy. Their stiffness is the geometric mean of three principal values that run from 230 to 390 meV Å². The higher magnons would be broadened by the electrons' spin flips. The model holds these small moments at a fixed size, so its magnons may be far off.", "The response is on a k-mesh of 432 points, with a smearing of 0.1 eV.", "A metal's distant couplings converge slowly. In our test on 142 metals of up to 16 atoms, by the force theorem, a k-mesh 1.5 times as fine, with the couplings faded out by 36 Å, changed the mean-field temperature by a median 1%. It changed those stiffnesses and magnon speeds that we would give as values by a median 3%, and one in ten by over 14%, and it reversed the order's stability against small turns in 9 of the metals.", "The remaining notes are on the crystal's structure and ground state.", "The magnetic order is undecided, since a rougher run with opposed spins, which are slight within the atomic spheres, ended near or below parallel spins and wasn't followed up.", "The ground state's Fermi level lies less than 0.1 eV below a gap of about 7.3 eV, with 1 hole between them for every 12 atoms. The crystal's carriers and moments are those of holes in its anions' p bands. A functional without exact exchange spreads such holes too far, and so can a hybrid on the same symmetric structure. A real crystal would probably trap them, on single anions or in bonds between two, and not be a magnetic metal."]}, "run_times": {"this_property": ["r²SCAN single point (12 atoms, 75 k-points, spin-polarised, light settings): 36 s on 4 vCPUs (Intel Xeon).", "r²SCAN single point with exchange couplings (12 atoms, 432 k-points, spin-polarised): 5.5 min on 8 vCPUs (Intel Xeon).", "UppASD, classical Heisenberg Monte Carlo temperature scan with the model's ground state and spin waves (8 spins and 7,532 couplings per cell, supercells of some thousands of spins): 4.8 min on 2 vCPUs (AMD EPYC).", "Together these used 56 vCPU-minutes."]}}